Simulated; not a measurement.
{"formula": "Ca3CoRhO6", "space_group": "P-1", "property": "refractive index and optical absorption", "method": {"name": "r²SCAN+U by independent particles, moved to HSE06's gap, without excitons, local fields, phonons or spin–orbit coupling", "program": "dft", "known_error": "We have no test on magnets, and in our tests on 54 other crystals with direct gaps over 1.2 eV, it missed the refractive index measured below the gap by 3% on average."}, "notes": ["The onsets share the error of HSE06's gap. In our tests on 44 magnetic insulators of 3d metals, HSE06 missed the measured gap, mostly an edge of absorption, by 0.7 eV on average, and was usually too wide.", "The remaining notes are on the crystal's structure and ground state.", "r²SCAN+U can choose the wrong magnetic order, or give one to a crystal that really has none.", "With a U, an order of the d orbitals can distort a crystal far more than it really does."], "caution": "Some of these results are doubtful; see the notes after them.", "values": {"refractive_index_at_long_wavelengths": 2.32, "electronic_permittivity": 5.38, "refractive_index_at_589_nm": 2.26, "refractive_index_at_589_nm_by_polarisation": {"at 38° from c": 1.7, "at 38° from b": 2.06, "at 52° from c": 2.86}, "birefringence_at_long_wavelengths": 0.297, "birefringence_at_589_nm": 1.167, "abbe_number": null, "onset_of_direct_absorption_at_1_per_μm_eV": 1.64, "onset_above_band_gap_eV": 0.03, "onset_of_direct_absorption_at_10_per_μm_eV": 1.73, "direct_absorption_at_589_nm_per_μm": 6.7, "efficiency_of_an_ideal_solar_cell_0.5_μm_thick_by_direct_absorption_percent": 29.4}, "structure": {"cell": {"a": 6.339, "b": 6.419, "c": 6.425, "alpha": 91.47, "beta": 91.88, "gamma": 91.81}, "sites": [["Ca", "2i", 0.1174, 0.385, 0.7482], ["Ca", "2i", 0.2503, 0.8861, 0.6136], ["Ca", "2i", 0.383, 0.7523, 0.1144], ["Co", "2i", 0.2489, 0.2571, 0.2446], ["Rh", "1a", 0, 0, 0], ["Rh", "1h", 0.5, 0.5, 0.5], ["O", "2i", 0.0376, 0.7015, 0.9084], ["O", "2i", 0.0896, 0.9581, 0.2945], ["O", "2i", 0.2039, 0.5509, 0.4152], ["O", "2i", 0.2954, 0.0846, 0.9482], ["O", "2i", 0.4114, 0.2058, 0.5439], ["O", "2i", 0.4631, 0.592, 0.7981]], "relaxed_in": "r²SCAN+U (U = 2.3 eV on Co)", "starting_structure": "a calculated one from the Materials Project"}, "ground_state": {"method": "r²SCAN+U", "program": "dft", "energy_above_hull_meV_per_atom": 20, "magnetic_order": "antiferromagnetic", "kind_of_order_is_decided_in_this_method": false}, "notes_on_the_results": {"notes": ["Every transition is moved up by 1.25 eV, which makes the least direct gap 1.62 eV, as in HSE06. That is also its band gap.", "The transition across r²SCAN+U's least direct gap is forbidden or nearly so: its Kane energy 2|p|²/m is under 0.01 eV. No transition at that point up to 3.0 eV higher has a mean Kane energy of 1 eV.", "The polarisations' onsets lie close together: their spread, from where one reaches 1 per μm to where all do, is 0.06 eV.", "Up to 9 eV, the mean ε₂, smoothed, has 6 peaks, of which the lowest in energy and the most prominent are 3.6 at 1.8 eV, 3.0 at 2.5 eV, 5.8 at 6.4 eV and 5.5 at 7.7 eV.", "Light of 589 nm lies above the direct gap, so the index there is the real part of a complex one, which we haven't tested and which can change fast with the wavelength. The mean index doesn't rise from 656 nm to 486, where it is 2.22 and 1.94, so it has no Abbe number.", "Sunlight (AM1.5G) offers 25.0 mA/cm² above the band gap of 1.61 eV, of which a film 500 nm thick on a mirror, with no reflection at its front, absorbs 24.3. With only the radiative loss of a perfect absorber with that gap, a film's efficiency would be 29.4%. That is as uncertain as the absorption near the edge.", "The shift exceeds the gap that it corrects, so the strength of the absorption near the edge is uncertain. Where that absorption is strong, the index is uncertain too, even at long wavelengths. In a magnet one shift for all transitions is crude, and those within an ion's own shell, which colour many such crystals, are missing.", "HSE06 can hold up moments and open a false gap in a compound of a 4d or 5d metal that is really a metal, as many ruthenates and molybdates are.", "The remaining notes are on the crystal's structure and ground state.", "The crystal's structure is within 0.1 Å of space group C2/c.", "The crystal's relaxation began in space group R-3c with 22 atoms in the primitive cell, and didn't keep that symmetry.", "The magnetic order is undecided, since the lowest states are too close to rank with confidence.", "The crystal has moments on Rh, which has no U, and in our tests on such compounds the gap in r²SCAN+U was typically a third of HSE06's.", "The ground state leaves out spin–orbit coupling, which is strong on Rh, and can change or remove the moments, and with them the order and any gap."]}, "run_times": {"this_property": ["HSE06 single point with band energies (44 atoms, 18 k-points, bands at 5 k-points, spin-polarised): 2.8 min on 32 vCPUs (AMD EPYC).", "r²SCAN+U single point with independent-particle optics, 2 runs (44 atoms, 72 k-points, spin-polarised): 3.8 min (1 k-point for the optics, 150 empty bands) and 3.1 h (218 empty bands) on 16 vCPUs.", "Together these used 52 vCPU-hours."]}}